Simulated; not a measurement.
{"property": "hyperfine couplings of a paramagnetic defect, as ESR and ENDOR would see them", "host": "zinc-blende InP", "formula": "InP", "defect": "Sn on a site of In next to a vacancy of In", "symbol": "Sn_In–v_In", "charge": -1, "spin_S": "1/2", "method": "Every coupling is calculated by DFT, and not measured, in the plane-wave PAW program VASP 6.6.1 (a patched build), with the tensors as in Szász, Hornos, Marsman and Gali (Phys. Rev. B 88, 075202). Each is under its method's name: the screened hybrid HSE06; DD-PBE0, an unscreened hybrid with a share of 1/ε∞ = 0.103 of exact exchange (with ε∞ from r²SCAN in our DFT code); the meta-GGA r²SCAN; or the GGA PBEsol. With less exact exchange a trapped carrier tends to spread further. The cell has 216 sites, on r²SCAN's lattice from our DFT code, with one mean-value k-point, a cutoff of 400 eV and the PAW files In, P_GW and Sn_d_GW. The starting structure and the spin came from an earlier search over sites, shapes and spins, in r²SCAN and HSE06 in our DFT code. HSE06 relaxed it at that spin, aiming at forces under 0.05 eV/Å. Each method was then made self-consistent at that one structure and spin, from HSE06's orbitals. To show the one k-point's error, which is probably smaller in the hybrids, PBEsol was also run on a 2×2×2 Monkhorst–Pack mesh. It leaves out the frozen core's polarisation at In, P and Sn. No quadrupole coupling is given for In, as the field gradient there depends too much on the PAW file or on spin–orbit coupling. The calculation is scalar-relativistic, with no spin–orbit coupling, and so has no g shift and no orbital term. It has no vibrations either. Nuclear spins, moments and abundances are from EasySpin's table, after Stone (IAEA INDC(NDS)-0658 and 0650).", "lab_check": "For nuclei other than transition-metal guests' own, the method passed its check against 73 measured couplings of 45 centres: HSE06's median error in a coupling's size was 7%, with 65 within 30%. DD-PBE0's was 7%, r²SCAN's 10% and PBEsol's 19%. HSE06's median error in 16 measured quadrupole couplings' sizes was 8%, and 58 of 71 centres had the point group of their source's model. Signs weren't checked, and many of the measured values were read from abstracts or from others' tables. Another 8 measured centres have no finished calculation.", "known_error": "In tests in HSE06 on a few centres, the largest coupling of the atom with the most spin changed by up to 7% in a cell twice as large (5 centres, in SiC, AlN, Si₃N₄ and HfO₂), by up to 3% with a higher cutoff and finer grids (9 centres), and by under 1% when relaxed further (10). In the first two of those tests, weaker couplings changed by up to 11% and 6%. All of those were at the Γ point. For five more centres in smaller cells of InGaZnO₄, In₂O₃ and ZnO, three of them at a mean-value point, the higher cutoff and finer grids changed none by over 4%. In narrower gaps the spin reaches further, and the errors are larger: for Se⁺ in Si, in PBEsol, 512 sites on a mesh changed the nearest Si's coupling by about 20%, and a weaker one by over a factor of two. Each PAW file was tested on a few small radicals or free ions, against all-electron X2C in PySCF in the same functional, with the coupling's operator by our own code. Each isotope below has VASP's error in a for the worst test with s-like spin, and for the worst with pure p or d spin, whose a comes from polarisation alone, where there was such a test. Those errors are percentages of the all-electron HSE06 value, and a positive one lies on the side away from zero. With p or d spin, much of r²SCAN's and PBEsol's difference from HSE06 in a is this error in the core's treatment, so b and the atoms' spins compare the functionals more fairly. The field gradients weren't tested in that way. Quadrupole couplings of B, Zn, Ga, Ge and In may be somewhat off. Searching 61 defects again, with three times the random moves, found a lower state at 7 of their 183 stable charges (4%).", "definitions": "Couplings are for H = S·A·I, with the state's whole spin S, and include the sign of the isotope's magnetic moment. The isotropic part a is the contact term. The axial part b is half of the dipolar principal value of largest size, so an axial tensor has a + 2b along its axis and a − b across it. At g = 2, 28.0 MHz splits a line by 1 mT. Vzz is the electric field gradient's principal value of largest size, and η is |Vxx − Vyy|/|Vzz|. In the methods other than HSE06, b and Vzz are from the principal values whose axes lie nearest to HSE06's. An atom's spin is the net spin, in electrons, of all the space that is nearer to it than to any other atom, so a vacancy's is shared among its neighbours. The parts by angular momentum are those within its PAW sphere, which misses much of a diffuse orbital and can take in some of a neighbour's. Places are in Å from the defect's middle. They and the axes are in the Cartesian frame of the primitive cell below. A small v is a vacancy.", "structure_in_HSE06": {"in_words": "One Sn lies on a 4-fold site of In, with 4 P at 2.49 to 2.55 Å. A 4-fold site of In is empty, 4.09 Å from the Sn.", "atoms_as_element_x_y_z_spin": ["Sn -1.45 1.45 -0.04 0.00", "P 0.17 -2.78 1.30 0.02", "P 2.78 -0.17 1.30 0.02", "P 0.09 -0.09 -1.26 0.00", "P -2.93 0.04 1.49 0.00", "P -0.04 2.93 1.49 0.00", "P -2.96 2.96 -1.42 0.00", "P 3.01 -3.01 -1.51 0.76"]}, "spin_on_all_atoms_by_element": {"HSE06": {"In": 0.03, "P": 0.96, "Sn": 0.0}, "DD-PBE0": {"In": 0.04, "P": 0.95, "Sn": 0.0}, "r²SCAN": {"In": 0.03, "P": 0.97, "Sn": 0.0}, "PBEsol": {"In": 0.06, "P": 0.94, "Sn": 0.0}, "PBEsol on the mesh": {"In": 0.07, "P": 0.93, "Sn": 0.0}}, "isotopes": {"¹¹⁹Sn": {"I": "1/2", "γ/2π_MHz/T": -15.966, "natural_abundance_percent": 8.59, "tests_on_radicals": {"with s-like spin": {"all_electron_a_in_HSE06_MHz": -4108, "VASP's_error_percent": {"HSE06": -2, "r²SCAN": -3, "PBEsol": 4}}, "with pure p spin": {"all_electron_a_in_HSE06_MHz": -1134, "VASP's_error_percent": {"HSE06": -9, "r²SCAN": -22, "PBEsol": 8}}, "VASP's_error_in_b_in_HSE06_percent": 0}}, "³¹P": {"I": "1/2", "γ/2π_MHz/T": 17.251, "natural_abundance_percent": 100.0, "tests_on_radicals": {"with s-like spin": {"all_electron_a_in_HSE06_MHz": 1159, "VASP's_error_percent": {"HSE06": 2, "r²SCAN": -4, "PBEsol": 3}}, "with pure p spin": {"all_electron_a_in_HSE06_MHz": 131, "VASP's_error_percent": {"HSE06": 14, "r²SCAN": -21, "PBEsol": 31}}, "VASP's_error_in_b_in_HSE06_percent": -1}}, "¹¹⁵In": {"I": "9/2", "γ/2π_MHz/T": 9.386, "Q_barn": 0.77, "natural_abundance_percent": 95.71, "tests_on_radicals": {"with s-like spin": {"all_electron_a_in_HSE06_MHz": 3007, "VASP's_error_percent": {"HSE06": -1, "r²SCAN": 1, "PBEsol": 4}}, "with pure p spin": {"all_electron_a_in_HSE06_MHz": -489, "VASP's_error_percent": {"HSE06": 8, "r²SCAN": 53, "PBEsol": 2}}, "VASP's_error_in_b_in_HSE06_percent": 2}}}, "about_the_shells": "No symmetry was imposed on the runs. The approximate point group has those of the crystal's operations that keep the nearby atoms within 0.07 Å (0.2 Å in a flexible network, if its bonds match), and the main spins and their couplings within 15%, in HSE06 or on a mesh if one was run. Spins and tensors are averaged over it, since the supercell and its k-point often have less symmetry than the defect. Where they split like nuclei by more than that, the group found is too low. A shell is the nuclei of one element that lie about as far from the defect's middle and whose principal values match within about 5% of the largest, by symmetry or by chance. Its values are their mean, and its place, neighbours and axis are those of one of them. Only the defect's own atoms, those with the most spin and the most strongly coupled are given, and none that lies nearly as close to the defect's image in the next cell. The values are for one frozen structure, whose spin can be gathered on fewer atoms than ESR finds. A real centre that hops or tunnels between like distortions shows their average, and one on another of the host's sites may differ.", "approximate_point_group": "Cs", "shells": [{"nucleus": "¹¹⁹Sn", "count": 1, "role": "the defect's own", "caution": "Some of these results are doubtful; see the notes after them.", "place_Å": "-1.45 1.45 -0.04", "from_the_nearest_atom_with_the_most_spin_Å": 6.47, "neighbours": "4 P at 2.49 to 2.55 Å", "spin_on_each_atom": {"HSE06": 0.002, "DD-PBE0": 0.002, "r²SCAN": 0.002, "PBEsol": 0.001, "PBEsol on the mesh": 0.002}, "spin_in_its_sphere_in_HSE06": {"p": 0.001}, "isotropic_a_MHz": {"HSE06": -22.4, "DD-PBE0": -15.8, "r²SCAN": -21.2, "PBEsol": -9.11, "PBEsol on the mesh": -18.3}, "axial_b_MHz": {"HSE06": -2.35, "DD-PBE0": -2.28, "r²SCAN": -2.56, "PBEsol": -2.09, "PBEsol on the mesh": -2.4}, "principal_values_in_HSE06_MHz": [-27.1, -20.1, -20.1], "axis_of_b_in_HSE06": "-0.50 0.50 0.71", "notes_on_the_results": {"caution": ["Between the one k-point and the mesh, PBEsol differs by over a third in this shell's largest hyperfine coupling, so every method is rough there."]}}, {"nucleus": "³¹P", "count": 1, "role": "the one with the most spin in HSE06", "place_Å": "3.01 -3.01 -1.51", "neighbours": "3 In at 2.55 to 2.56 Å", "spin_on_each_atom": {"HSE06": 0.762, "DD-PBE0": 0.695, "r²SCAN": 0.718, "PBEsol": 0.577, "PBEsol on the mesh": 0.592}, "spin_in_its_sphere_in_HSE06": {"s": 0.021, "p": 0.376, "d": -0.001}, "isotropic_a_MHz": {"HSE06": 283, "DD-PBE0": 225, "r²SCAN": 376, "PBEsol": 224, "PBEsol on the mesh": 228}, "axial_b_MHz": {"HSE06": 241, "DD-PBE0": 222, "r²SCAN": 226, "PBEsol": 184, "PBEsol on the mesh": 189}, "principal_values_in_HSE06_MHz": [765, 42.3, 41.4], "axis_of_b_in_HSE06": "-0.57 0.57 0.60"}, {"nucleus": "¹¹⁵In", "count": 1, "place_Å": "4.41 -4.41 0.10", "from_the_nearest_atom_with_the_most_spin_Å": 2.55, "neighbours": "4 P at 2.55 to 2.58 Å", "spin_on_each_atom": {"HSE06": 0.002, "DD-PBE0": 0.003, "r²SCAN": 0.0, "PBEsol": 0.004, "PBEsol on the mesh": 0.005}, "spin_in_its_sphere_in_HSE06": {"s": -0.004, "p": -0.007, "d": 0.009}, "isotropic_a_MHz": {"HSE06": -99.6, "DD-PBE0": -89.5, "r²SCAN": -86.5, "PBEsol": -72.8, "PBEsol on the mesh": -73.2}, "axial_b_MHz": {"HSE06": -1.64, "DD-PBE0": -1.33, "r²SCAN": -1.16, "PBEsol": -1.15, "PBEsol on the mesh": -1.12}, "principal_values_in_HSE06_MHz": [-103, -98.3, -97.7], "axis_of_b_in_HSE06": "-0.53 0.53 0.66"}, {"nucleus": "¹¹⁵In", "count": 2, "place_Å": "1.39 -4.41 -2.91", "from_the_nearest_atom_with_the_most_spin_Å": 2.56, "neighbours": "4 P at 2.55 to 2.58 Å", "spin_on_each_atom": {"HSE06": 0.005, "DD-PBE0": 0.006, "r²SCAN": 0.002, "PBEsol": 0.008, "PBEsol on the mesh": 0.008}, "spin_in_its_sphere_in_HSE06": {"s": -0.004, "p": -0.004, "d": 0.01}, "isotropic_a_MHz": {"HSE06": -97.6, "DD-PBE0": -87.2, "r²SCAN": -85.6, "PBEsol": -67.8, "PBEsol on the mesh": -67.2}, "axial_b_MHz": {"HSE06": -2.59, "DD-PBE0": -2.25, "r²SCAN": -1.99, "PBEsol": -1.73, "PBEsol on the mesh": -1.61}, "principal_values_in_HSE06_MHz": [-103, -97.3, -92.7]}, {"nucleus": "³¹P", "count": 2, "place_Å": "2.78 -0.17 1.30", "from_the_nearest_atom_with_the_most_spin_Å": 4.0, "neighbours": "3 In at 2.51 to 2.52 Å", "spin_on_each_atom": {"HSE06": 0.02, "DD-PBE0": 0.028, "r²SCAN": 0.027, "PBEsol": 0.038, "PBEsol on the mesh": 0.035}, "spin_in_its_sphere_in_HSE06": {"s": 0.003, "p": 0.01}, "isotropic_a_MHz": {"HSE06": 57.6, "DD-PBE0": 62.2, "r²SCAN": 71.2, "PBEsol": 69.7, "PBEsol on the mesh": 67.2}, "axial_b_MHz": {"HSE06": 6.08, "DD-PBE0": 8.5, "r²SCAN": 8.13, "PBEsol": 11.8, "PBEsol on the mesh": 10.0}, "principal_values_in_HSE06_MHz": [69.8, 51.8, 51.3], "axis_of_b_in_HSE06": "0.22 0.66 0.72"}, {"nucleus": "³¹P", "count": 2, "place_Å": "2.91 -5.87 -4.38", "from_the_nearest_atom_with_the_most_spin_Å": 4.06, "neighbours": "4 In at 2.56 to 2.58 Å", "spin_on_each_atom": {"HSE06": 0.041, "DD-PBE0": 0.045, "r²SCAN": 0.045, "PBEsol": 0.049, "PBEsol on the mesh": 0.047}, "spin_in_its_sphere_in_HSE06": {"s": 0.002, "p": 0.023}, "isotropic_a_MHz": {"HSE06": 34.4, "DD-PBE0": 29.4, "r²SCAN": 40.8, "PBEsol": 30.7, "PBEsol on the mesh": 33.8}, "axial_b_MHz": {"HSE06": 15.5, "DD-PBE0": 17.1, "r²SCAN": 16.6, "PBEsol": 17.9, "PBEsol on the mesh": 16.9}, "principal_values_in_HSE06_MHz": [65.5, 19.3, 18.6], "axis_of_b_in_HSE06": "-0.33 0.66 0.68"}, {"nucleus": "³¹P", "count": 1, "place_Å": "5.88 -5.88 -1.43", "from_the_nearest_atom_with_the_most_spin_Å": 4.05, "neighbours": "4 In at 2.56 to 2.58 Å", "spin_on_each_atom": {"HSE06": 0.037, "DD-PBE0": 0.04, "r²SCAN": 0.039, "PBEsol": 0.041, "PBEsol on the mesh": 0.043}, "spin_in_its_sphere_in_HSE06": {"s": 0.002, "p": 0.021}, "isotropic_a_MHz": {"HSE06": 31.5, "DD-PBE0": 26.1, "PBEsol": 25.9, "PBEsol on the mesh": 30.1}, "axial_b_MHz": {"HSE06": 13.8, "DD-PBE0": 14.9, "r²SCAN": 14.5, "PBEsol": 15.1, "PBEsol on the mesh": 15.9}, "principal_values_in_HSE06_MHz": [59.1, 17.9, 17.4], "axis_of_b_in_HSE06": "0.66 -0.66 -0.36"}, {"nucleus": "¹¹⁵In", "count": 2, "place_Å": "1.55 1.36 2.88", "from_the_nearest_atom_with_the_most_spin_Å": 6.37, "neighbours": "4 P at 2.52 to 2.63 Å", "spin_on_each_atom": {"HSE06": 0.006, "DD-PBE0": 0.007, "r²SCAN": 0.007, "PBEsol": 0.009, "PBEsol on the mesh": 0.009}, "spin_in_its_sphere_in_HSE06": {"s": 0.001, "p": 0.005, "d": 0.001}, "isotropic_a_MHz": {"PBEsol": 32.9, "PBEsol on the mesh": 45.8}, "axial_b_MHz": {"HSE06": 3.3, "DD-PBE0": 4.08, "r²SCAN": 4.16, "PBEsol": 5.13, "PBEsol on the mesh": 4.49}, "principal_values_in_HSE06_MHz": [38.9, 29.1, 28.7], "axis_of_b_in_HSE06": "0.62 -0.52 -0.59"}], "agreement_between_methods": {"about": "Each is against HSE06. The overlap is 1 − Σ|s − s′|/Σ(|s| + |s′|) over all atoms, and is 1 where their spins are the same. The counts and the mean are over the shells above that have a principal value of 5 MHz or more in HSE06, and the mean is of the changes' sizes, in the principal value whose axis lies nearest to that of HSE06's largest.", "DD-PBE0": {"overlap_of_the_atoms'_spins": 0.93, "shells_with_the_same_sign_of_a": "8 of 8", "same_strongest_shell": true, "mean_change_in_the_largest_principal_value_percent": 11}, "r²SCAN": {"overlap_of_the_atoms'_spins": 0.95, "shells_with_the_same_sign_of_a": "8 of 8", "same_strongest_shell": true, "mean_change_in_the_largest_principal_value_percent": 12}, "PBEsol": {"overlap_of_the_atoms'_spins": 0.82, "shells_with_the_same_sign_of_a": "8 of 8", "same_strongest_shell": true, "mean_change_in_the_largest_principal_value_percent": 23}}, "host_crystal": {"space_group": "F-43m", "primitive_cell_Å": ["2.9534 -2.9534 0.0000", "-2.9534 0.0000 -2.9533", "2.9534 2.9534 0.0000"], "supercell_matrix": [[-3, -6, -3], [-3, 0, 3], [-3, 0, -3]], "nearest_image_Å": 17.7}, "run_times": ["a rough start in PBEsol or PBEsol+U, an HSE06 relaxation, and the couplings in HSE06 and then in the three other methods, and in PBEsol on a mesh, in VASP (215 atoms): 23,372 s on 32 vCPUs (AMD EPYC)."]}